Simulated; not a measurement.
{"film": "Mo5Si3", "face": "Mo₅Si₃(110)", "precursor": "Mo(C6H6)2", "co_reactants": ["SiH2I2"], "abbreviations": {"C6H6": "benzene, C6H6"}, "about": "A calculated cycle of thermal atomic layer deposition (ALD), in growth on one face of the film itself, so it says nothing of nucleation on another material. Its values are calculated, and use a measurement only where they say so. The precursor and the process may never have been tried, and volatility wasn't calculated. * marks an adsorbed species, (g) a gas and (s) a solid. Formulas show which atoms are joined, and no multiple bonds.", "caveat": "In rev-vdW-DF2's tests of this slab with Cl, CO and an adatom, a finer k-mesh than the energies' moved an energy of adsorption by up to 0.01 eV (0.7%), a wider cell (where the site was the same) by 0.010 eV (0.5%), and more held layers by 0.11 eV (5.8%), where the percentages are of those energies' mean size.", "series": ["Thermal ALD on Mo₅Si₃(110) with SiH2I2, in which the metal's precursor changes", "Thermal ALD on Mo₅Si₃(110) from Mo(C6H6)2, in which the co-reactant changes", "Thermal ALD from Mo(C6H6)2 and SiH2I2, in which the film or its face changes"], "conditions": "Mo(C6H6)2 at 10 Pa for 2 s, then SiH2I2 at 100 Pa for 10 s, each followed by 5 s in vacuum.", "method": {"slab": "The slab was cut from the crystal at rev-vdW-DF2's lattice (a = 9.661, c = 4.905 Å), and is 6.8 Å thick, with its lowest 39% of atoms held and Si outermost. In rev-vdW-DF2 it had the lowest surface energy of 18 endings of 3 low-index faces that aren't polar, each in its smallest cell, at chemical potentials midway between those of the film's equilibria with its two neighbouring solids.", "dft": "Plane-wave PAW DFT in our DFT code. Each adsorbed fragment and each step was calculated alone on a slab about 11 to 14 Å wide. Learned potentials proposed poses and paths, and rev-vdW-DF2 gave the structures and the adsorbates' harmonic vibrations. r²SCAN+rVV10, optB88-vdW and RPBE are single points on those. optB88-vdW is close kin to rev-vdW-DF2, so their agreement shows little. RPBE has no dispersion, and can leave a molecule unbound on those structures, which acts as a false barrier to its landing, so its kinetics means little for bulky precursors.", "network": "The steps were listed by rule: the loss of each ligand, the scissions of small fragments, chosen transfers of H and of ligands, and the ways to volatile products. A step outside that list may be faster. A metal complex or silane that any of our cycles doses is taken only in the pose in which it lands, even where a step makes it on the face. Some have a form that is lower by 0.2 to about 2 eV, so such a step can be far too slow. A larger ligand breaks down only by the one or two routes that a rough search with the learned potential PET-MAD found easiest, and takes H in one order. That choice matters: for one Ru precursor, adding other cycles' carbon fragments cut the growth 7 to 600 times, and the precursor's own deposition thousands of times.", "rates": "Harmonic transition-state theory, on the adsorbates' own modes less a saddle's lowest, with those under 50 cm⁻¹ raised to that, and ideal gases with their full entropy. There's no tunnelling, and equivalent paths count once. Diffusion and a molecule's landing in its adsorbed state are assumed to have no barrier. An atom joins or leaves a solid, with no barrier, as a bare adatom. On a flat face a lone one usually lies well above the solid, so the last ligand may leave more easily at a real step or island. A metal atom can also do so with one of the face's O, as at a kink, and in a further run with one halogen. Either can give etching, which may or may not be real. Where DFT's layers of a compound film's own elements, or of Al or Zn, gather into islands, atoms also pass straight between those and the solids, which can speed etching as well as growth, though a step's values are a lone adatom's. Other atoms first have to leave theirs.", "simulation": "Our own mean-field rate equations, with 15 sites a nm² and nothing fitted to measurements, ran from the clean face for up to 100 cycles. Residues can go on building up for thousands, so even a growth that isn't marked as still changing may later fall, or stop. By-products never return, one with a metal, Si or B but no C or H leaves no faster than its vapour pressure in that functional allows (where it isn't also a reactant, and the calculated solids and 100 Pa of O2 can make it up; RPBE's is often many powers of ten above the others', and can give false etching), and the face keeps its structure. In a cycle, residues stay on top and block the face, and a solid that their chemical potentials favour is only noted. The precursor was also run by itself, on the steps that all its cycles on this face share, and once more with its metal's carbides, nitrides, oxides and phosphides free to grow and one atomic layer of the film within reach. Any carbon of its own can also become graphite, with no barrier, in a third such run, and in no other. In those three its own O, and its N except on a nitride, are crowded as its other fragments are. No other solid has a surface of its own, so the model can miss the growth of an oxide that ends a real window. The cycles ended sooner only where they repeated exactly, or were very slow to integrate. Any others are marked as still changing if their deposit varied by over 5% plus 0.005 atoms a nm² in the last 30, unless they swing. A swing's mean can depend on the time steps. The metal and each calculated compound of the film's two elements can grow, with no barrier to nucleation or to mixing, though a bare metal atom reaches a compound only through its pure solid, and one atomic layer of the earlier film can react in each cycle, or in the whole of a reactant's run by itself. Many windows rest on that depth. Si or B that nothing takes up stays adsorbed, so its dose limits itself by assumption. Bare foreign adatoms that are under 1e-20 a site name no solid, unless the face also holds islands of them, or bare carbon chains.", "crowding": "A fragment's binding weakens as in DFT's layers of it, or of one with the same two or more atoms other than H, and steeply beyond the densest, which a small cell can make too sharp for a large ligand. Any other, and NH3, is raised by the layer's spreading pressure times its van der Waals footprint, and if it's volatile by at most its binding. Any attraction in DFT's layers is left out, unless single atoms gather into islands. A gas with a calculated vapour pressure counts as volatile above 1e-4 Pa, a sharp switch that can itself start or stop the growth. Only this cycle's own layers lend their curves, so another cycle on this face may crowd the same fragment differently. A molecule that may lie on top of the layer takes almost no room, so one that evaporates slowly can pile up past a layer. A metal complex's saddle is raised as its reactants are, and any other by the mean of its two sides. There are no hydrogen bonds between unlike species, so NH3 and H2O are hindered too much. In 5678 of our rev-vdW-DF2 calculations of a fragment or a saddle in a layer of another, made after this rule was chosen, the mean rise was 0.52 eV, and 0.80 eV by this rule, whose mean error was 0.50 eV (77% of the rises' mean size). 40% of those layers were of O, CO, Cl or F, and 75% on pure metals. A full layer can jam, since a step's products need their whole size in it, which can give a false lack of growth. Growth can be very sensitive to those sizes: making one residue 7% smaller cut one cycle's a hundredfold, and giving fragments that differ only in H their own sizes, in place of one, moved some onsets by over 200 K, in several functionals alike. The model also assumes that H crowds only H, that bare metal atoms crowd only each other, that a co-reactant's own O, N, halogen, Si, B, Al or Zn species crowd only each other (but for O beside a halide or oxide precursor), and that all the rest crowd each other. In DFT's layers those groups do crowd each other. The assumption stands in for a real layer's defects and for reactions on top of it, so the groups' amounts can add up to more than a real face holds. One further run has a single group. Where a layer was calculated in two cells, and its lone fragment binds more strongly in the wider one than in the narrower, that gain is left out, as is any smaller repulsion."}, "checks_against_measurements": ["This model missed our pass mark against published processes (70% of each outcome right, and temperatures within 50 K, better than guessing their median and 75% in order). So did an earlier version, whose cases guided its changes. It ran at its own doses, on flat faces, and is fitted to no case, but wasn't built blind to any. Growth counted, self-limited or not, at any temperature that the paper tried, unless one foreign solid stayed favoured. The figures are rev-vdW-DF2's. Its new cases are too few for a pass. Of 6 processes that grew the metal, it grew it in 3, but all of those are just old cases with one more dose. In 6 that grew an oxide or a nitride, it grew no metal, but nothing else either. For 7 precursors, its temperatures of decomposition were a mean 219 K from the published ones (42% of the absolute temperature; +162 K with its sign), or 120 K (23%; +40 K) if their carbon can become graphite, against 85 K for guessing their median. Many of the published ones are only upper bounds, and one is disputed. On the old cases, which are no test of the changes, it grew the metal in 19 of the 24 that did (RPBE in 4, and rev-vdW-DF2 in 2 if every adsorbate crowds every other), and wrongly in 3 of the 11 that didn't. It was off by 78 K (16%; +58 K) in 18 lowest reported temperatures of growth, against 47 K for guessing, and by 267 K (50%; +255 K) in 8 of decomposition, or 126 K (24%; +37 K) with graphite, against 86 K. Temperatures outside 50 to 650 °C count as those ends, and without graphite 9 of the 15 precursors didn't decompose below 650 °C. Most of the processes that grew the metal burn the ligands of Ru, Rh or Ir, and none confirms the model's growth from a chloride, or of a silicide or an aluminide.", "The model also missed our pass mark on published processes for Co, Cu, Ni, Pt, W and four nitrides, with no silicide or aluminide among them. They were listed beforehand, but the model was then changed after runs on closely related cycles, and a few weren't calculated. In rev-vdW-DF2 it grew the metal in 13 of 15 that did (7 if every adsorbate crowds every other, and 4 in RPBE), though two of those were only a Cu precursor's own decomposition. The count stayed at 13 until more of nitrogen's steps were added, which made it 14, but that came after these results had been seen, so the gain is no test. It grew the metal in just 2 of 12 more that had been set aside as poorer tests. It grew a conducting nitride in 2 of 10 that did, and only from 450 °C. Of 28 that gave an oxide, another nitride or nothing, it wrongly grew the conductor in 11 (4 with that crowding), and nothing in 14. With O₂ or O₃ as the only co-reactant, all 12 processes of Co, Cu, Ni and W really gave oxides, but it gave the metal in 7. It was off by a mean 122 K (23% of the absolute temperature; +89 K with its sign) in 11 lowest reported temperatures of growth, most of all on the nitrides, against 79 K for guessing their median. In 11 temperatures of decomposition, many only bounds and none on Cu or Ni, it was off by 264 K (51%; +264 K), or 135 K (26%; +84 K) with graphite, against 66 K. Those figures count as 650 °C the 2 that didn't grow below that, and the 7 that didn't decompose (1 with graphite).", "Against the tabulated enthalpies of 26 whole reactions of 12 precursors (halides, carbonyls and RuO₄), for each molecule of precursor, the mean absolute error was 1.57 eV (47% of the mean size) in rev-vdW-DF2, 1.59 (47%) in r²SCAN+rVV10, 1.94 (57%) in optB88-vdW and 1.76 (52%) in RPBE. Every one was too far uphill in every method, so the methods' spread doesn't show this error. VASP repeated three of them in all but RPBE, and was a further 0.05 to 0.36 eV uphill (2% to 13% of the error). In rev-vdW-DF2, 93 differences between them of over 0.3 eV (5.1 on average) were 15% off, and 95% had the right sign. So rev-vdW-DF2 missed our pass mark (0.5 eV and 15%). For 3 that burn two precursors' ligands, the mean absolute error was 5.53 eV (8.9% of the mean size) in rev-vdW-DF2, 4.46 (7.1%) in r²SCAN+rVV10, 5.67 (9.1%) in optB88-vdW and 4.88 (7.8%) in RPBE. So rev-vdW-DF2 missed our pass mark (the same).", "Against 15 barriers of small molecules on Ru, Rh, Ir and NiAl, derived from measurements (three are those of functionals that match molecular beams, one of them RPBE), the mean absolute error was 0.41 eV (46% of the mean size) in rev-vdW-DF2, 0.50 (55%) in r²SCAN+rVV10, 0.35 (39%) in optB88-vdW and 0.16 (18%) in RPBE. On average rev-vdW-DF2 put the 7 from the gas 0.56 eV (77%) too low, the 5 splittings on the surface 0.29 eV (31%) too low and the 3 recombinations 0.28 eV (22%) too high. In rev-vdW-DF2, 29 differences between them of over 0.2 eV (0.87 on average) were 58% off, and 86% had the right sign. So rev-vdW-DF2 missed our pass mark (0.2 eV and 25%, with differences under 50% off and 85% right in sign). RPBE met it. Trends between faces are barely tested. No measured case had a halogen, a precursor or a large ligand, or was on Mo or a silicide.", "Against 9 binding energies of H, O and small molecules on Ru, Rh and Ir, derived from measurements, the mean absolute error was 0.33 eV (29% of the mean size) in rev-vdW-DF2, 0.49 (43%) in r²SCAN+rVV10, 0.33 (29%) in optB88-vdW and 0.29 (25%) in RPBE. In rev-vdW-DF2, all of them were too strong. RPBE's error is mostly that of NH₃ and two alkanes, which it binds too weakly or not at all. In rev-vdW-DF2, 7 differences between them of over 0.2 eV (0.61 on average) were 25% off, and 100% had the right sign. So rev-vdW-DF2 missed our pass mark (0.2 eV and 25%, with differences under 50% off and 85% right in sign). Trends between faces are barely tested. No measured case had a halogen, a precursor or a large ligand, or was on Mo or a compound."], "this_network": {"fragments": 62, "steps": {"with a saddle": 70, "with no saddle on their lowest proposed path": 2, "with an estimated top": 5, "dropped, since a fragment of theirs falls apart by itself": 1}, "layers": 12}, "how_steps_are_given": "Each functional's list is the reaction energy and the barrier (electronic, in eV), and log10 of the rate constant per second at 200, 300 and 400 °C. All are for the bare face, and count from reactants that lie apart, so crowding changes them. A rate is the constant times each reactant's coverage, and a landing's is for one site at its dose's pressure. The bonds and the prefactor are rev-vdW-DF2's, and the prefactor goes with the electronic barrier at 300 °C. The lists of fastest steps rank only scissions, chosen transfers and desorption, and not additions or most other reverse steps, which may be faster.", "cycle": {"simulation": "rev-vdW-DF2's at 575 °C", "outcome": "self-limited growth, off the film's composition, with solid SiC favoured", "its last cycle's balance for each Mo atom, to two figures, without traces but with side reactions, which an endless supply of gas can make huge": "Mo(C6H6)2(g) + 2600 SiH2I2(g) → MoSi2(s) + 0.097 C6H6(g) + 2600 SiI2(g) + 5.7 C2H2(g) + 2600 H2(g) + 0.17 I2(g) + 3.6 I(g)", "route": "One closed route along that cycle's net flows, for one unit of MoSi2. Others run beside it, so its net reaction needn't be the balance.", "net": {"reaction": "Mo(C6H6)2(g) + 2 SiH2I2(g) → MoSi2(s) + 6 C2H2(g) + 2 H2(g) + 4 I(g)", "electronic energy, and free energy at 200, 300 and 400 °C with each gas at 1 bar, in eV": {"rev-vdW-DF2": [18.19, 11.59, 10.33, 9.06], "r²SCAN+rVV10": [18.8, 12.2, 10.94, 9.67], "optB88-vdW": [18.12, 11.51, 10.25, 8.98], "RPBE": [16.58, 9.98, 8.72, 7.45]}, "agreement": "The functionals agree on the sign at 300 °C, where they differ by up to 2.22 eV, or 22% of its mean size.", "by_other_methods": {"about": "Enthalpy at 298 K, partly from measurement. The gases and the solid's free atoms are in each method, in Gaussians, with rev-vdW-DF2's vibrations. The atoms condense by their elements' measured enthalpies of sublimation (CRC Handbook, 2000), and a compound forms from its elements in rev-vdW-DF2. It has no spin–orbit coupling, whose lowering of a heavy atom would put deposition further downhill. No rate or simulation uses it. Against the tabulated enthalpies of 12 reductions of gaseous halides and oxides by H₂, the mean absolute error was 0.46 eV (20% of the mean size) in ωB97M-V, 0.55 (23%) in ωB97M(2) and 0.35 (15%) in CCSD(T). So ωB97M-V missed our pass mark (0.5 eV and 15%). On the 26 reactions by which the slabs' methods were checked, the mean absolute error was 0.72 eV (21% of the mean size) in ωB97M-V, 0.85 (25%) in ωB97M(2) and 0.32 (9.4%) in CCSD(T). On the 3 that burn ligands, the mean absolute error was 1.68 eV (2.7% of the mean size) in ωB97M-V, 1.68 (2.7%) in ωB97M(2) and 0.32 (2.1%) in CCSD(T) (on the 1 that gave a value). No scored case had Rh or Ir.", "enthalpy_at_25_°C_eV": {"CCSD(T)": 15.91, "ωB97M-V": 15.87, "ωB97M(2)": 16.88}}}, "doses": [{"dose": "Mo(C6H6)2", "sum": "Mo(C6H6)2(g) + 2 Si* → MoSi2(s) + 2 cyclo[CCCHCHCHCH]* + 2 H2(g)", "steps": [{"step": "Mo(C6H6)2(g) → Mo(C6H6)2*", "rev-vdW-DF2": [-1.07, 0.0, 3.7, 3.7, 3.6], "r²SCAN+rVV10": [-1.21, 0.0, 3.7, 3.7, 3.6], "optB88-vdW": [-1.2, 0.0, 3.7, 3.7, 3.6], "RPBE": [-0.16, 0.0, 1.2, 1.1, 1.2]}, {"step": "Mo(C6H6)2* → Mo(cyclo[CCHCHCHCHCH])(C6H6)* + H*", "rev-vdW-DF2": [-1.98, 0.72, 6.5, 7.6, 8.3], "r²SCAN+rVV10": [-2.07, 0.8, 5.7, 6.8, 7.7], "optB88-vdW": [-1.93, 0.85, 5.1, 6.4, 7.3], "RPBE": [-1.09, 1.42, -0.9, 1.4, 3.1], "bonds_at_the_saddle": "C–H 1.62 Å", "log10_prefactor": 13.9}, {"step": "Mo(cyclo[CCHCHCHCHCH])(C6H6)* → Mo(C6H6)* + cyclo[CCHCHCHCHCH]*", "rev-vdW-DF2": [-0.61, 0.69, 5.5, 6.7, 7.6], "r²SCAN+rVV10": [-0.64, 0.78, 4.6, 6.0, 7.0], "optB88-vdW": [-0.58, 0.74, 4.9, 6.3, 7.2], "RPBE": [-0.71, 0.98, 2.4, 4.2, 5.4], "bonds_at_the_saddle": "Mo–C 2.70 Å", "log10_prefactor": 12.8}, {"step": "Mo(C6H6)* → Mo(cyclo[CCHCHCHCHCH])* + H*", "rev-vdW-DF2": [0.69, 1.62, -3.3, -0.5, 1.4], "r²SCAN+rVV10": [0.72, 1.72, -4.4, -1.4, 0.6], "optB88-vdW": [0.75, 1.73, -4.5, -1.5, 0.5], "RPBE": [0.97, 1.81, -5.3, -2.2, -0.1], "bonds_at_the_saddle": "C–H 1.54 Å", "log10_prefactor": 13.7}, {"step": "Mo(cyclo[CCHCHCHCHCH])* → Mo* + cyclo[CCHCHCHCHCH]*", "note": "Its top is the highest of several saddles.", "rev-vdW-DF2": [1.47, 2.29, -10.8, -6.5, -3.4], "r²SCAN+rVV10": [1.55, 2.52, -13.2, -8.5, -5.2], "optB88-vdW": [1.28, 2.06, -8.3, -4.4, -1.7], "RPBE": [1.08, 2.11, -8.8, -4.8, -2.1], "bonds_at_the_saddle": "Mo–C 3.48 Å", "log10_prefactor": 13.7}, {"step": "cyclo[CCHCHCHCHCH]* → cyclo[CCCHCHCHCH]* + H*", "times": "2", "rev-vdW-DF2": [-0.53, 0.77, 5.6, 6.8, 7.7], "r²SCAN+rVV10": [-0.67, 0.8, 5.3, 6.6, 7.5], "optB88-vdW": [-0.5, 0.88, 4.5, 5.9, 6.9], "RPBE": [-0.46, 1.06, 2.6, 4.3, 5.5], "bonds_at_the_saddle": "C–H 1.56 Å", "log10_prefactor": 13.6}, {"step": "2 H* → H2*", "times": "2", "note": "Its top is the highest of several saddles.", "rev-vdW-DF2": [1.01, 1.18, 2.1, 4.3, 6.0], "r²SCAN+rVV10": [1.17, 1.29, 0.9, 3.4, 5.2], "optB88-vdW": [0.96, 1.14, 2.5, 4.7, 6.3], "RPBE": [0.86, 1.11, 2.8, 5.0, 6.5], "bonds_at_the_saddle": "H–H 0.76 Å", "log10_prefactor": 14.8}, {"step": "H2* → H2(g)", "times": "2", "rev-vdW-DF2": [0.06, 0.06, 11.4, 11.4, 11.3], "r²SCAN+rVV10": [0.05, 0.05, 11.5, 11.4, 11.4], "optB88-vdW": [0.07, 0.07, 11.3, 11.2, 11.2], "RPBE": [-0.01, 0.0, 12.2, 12.0, 11.8], "log10_prefactor": 11.9}, {"step": "Mo* → Mo(s)", "reaction_energy_eV": {"rev-vdW-DF2": -1.62, "r²SCAN+rVV10": -1.6, "optB88-vdW": -1.6, "RPBE": -1.41}}, {"step": "1/2 Mo(s) + Si* → 1/2 MoSi2(s)", "times": "2", "reaction_energy_eV": {"rev-vdW-DF2": -0.9, "r²SCAN+rVV10": -0.98, "optB88-vdW": -0.83, "RPBE": -0.88}}]}, {"dose": "SiH2I2", "sum": "2 cyclo[CCCHCHCHCH]* + 2 SiH2I2(g) → 6 C2H2(g) + 4 I(g) + 2 Si*", "steps": [{"step": "cyclo[CCCHCHCHCH]* → CCHCHCHCHC*", "times": "2", "rev-vdW-DF2": [0.61, 1.52, -1.5, 1.1, 3.0], "r²SCAN+rVV10": [0.55, 1.71, -3.5, -0.5, 1.6], "optB88-vdW": [0.67, 1.61, -2.5, 0.4, 2.4], "RPBE": [0.95, 1.77, -4.2, -1.0, 1.2], "bonds_at_the_saddle": "C–C 2.14 Å", "log10_prefactor": 14.5}, {"step": "CCHCHCHCHC* → 2 CHCHC*", "times": "2", "rev-vdW-DF2": [0.54, 1.54, -2.3, 0.4, 2.3], "r²SCAN+rVV10": [0.56, 1.74, -4.5, -1.4, 0.8], "optB88-vdW": [0.66, 1.61, -3.1, -0.3, 1.7], "RPBE": [0.68, 1.67, -3.7, -0.8, 1.3], "bonds_at_the_saddle": "C–C 2.24 Å", "log10_prefactor": 13.9}, {"step": "SiH2I2(g) → SiH2I2*", "times": "2", "rev-vdW-DF2": [-2.07, 0.0, 4.7, 4.6, 4.6], "r²SCAN+rVV10": [-2.1, 0.0, 4.7, 4.6, 4.6], "optB88-vdW": [-1.99, 0.0, 4.7, 4.6, 4.6], "RPBE": [-0.53, 0.0, 4.7, 4.3, 3.8]}, {"step": "SiH2I2* → SiHI2* + H*, with no saddle by assumption", "times": "2", "note": "Many starts of SiH2I2* fell apart as they relaxed on the learned potential PET-MAD, so the simulation lets it split and rejoin with no saddle, beside any path that has one. DFT didn't test that.", "reaction_energy_eV": {"rev-vdW-DF2": -0.4, "r²SCAN+rVV10": -0.47, "optB88-vdW": -0.44, "RPBE": -0.8}}, {"step": "CHCHC* → CHC* + CH*", "times": "4", "rev-vdW-DF2": [0.1, 0.84, 4.9, 6.3, 7.4], "r²SCAN+rVV10": [0.1, 0.85, 4.8, 6.3, 7.3], "optB88-vdW": [0.08, 0.86, 4.7, 6.2, 7.2], "RPBE": [0.13, 0.83, 5.0, 6.4, 7.5], "bonds_at_the_saddle": "C–C 1.91 Å", "log10_prefactor": 13.8}, {"step": "SiHI2* → SiHI* + I*", "times": "2", "rev-vdW-DF2": [-0.58, 0.44, 7.9, 8.7, 9.3], "r²SCAN+rVV10": [-0.57, 0.49, 7.4, 8.3, 8.9], "optB88-vdW": [-0.58, 0.47, 7.5, 8.4, 9.0], "RPBE": [-0.46, 0.48, 7.5, 8.4, 9.0], "bonds_at_the_saddle": "Si–I 2.80 Å", "log10_prefactor": 12.6}, {"step": "SiHI* → SiI* + H*", "times": "2", "rev-vdW-DF2": [-0.25, 0.56, 7.1, 8.1, 8.7], "r²SCAN+rVV10": [-0.31, 0.44, 8.3, 9.1, 9.6], "optB88-vdW": [-0.2, 0.63, 6.3, 7.4, 8.2], "RPBE": [-0.29, 0.33, 9.5, 10.1, 10.5], "bonds_at_the_saddle": "Si–H 1.86 Å", "log10_prefactor": 13.0}, {"step": "CHC* + H* → C2H2*", "times": "4", "rev-vdW-DF2": [-0.45, 1.18, 0.5, 2.6, 4.2], "r²SCAN+rVV10": [-0.51, 1.23, -0.1, 2.2, 3.7], "optB88-vdW": [-0.48, 1.23, -0.1, 2.1, 3.7], "RPBE": [-0.55, 1.16, 0.7, 2.8, 4.3], "bonds_at_the_saddle": "C–H 1.54 Å", "log10_prefactor": 13.0}, {"step": "SiI* → Si* + I*", "times": "2", "rev-vdW-DF2": [-0.4, 0.46, 7.7, 8.6, 9.2], "r²SCAN+rVV10": [-0.39, 0.61, 6.1, 7.3, 8.1], "optB88-vdW": [-0.33, 0.43, 8.1, 8.9, 9.4], "RPBE": [-0.23, 0.66, 5.6, 6.8, 7.7], "bonds_at_the_saddle": "Si–I 4.07 Å", "log10_prefactor": 12.6}, {"step": "2 CH* → C2H2*", "times": "2", "rev-vdW-DF2": [-0.11, 1.46, -2.8, -0.1, 1.9], "r²SCAN+rVV10": [-0.1, 1.59, -4.3, -1.3, 0.8], "optB88-vdW": [-0.14, 1.5, -3.2, -0.4, 1.6], "RPBE": [-0.17, 1.45, -2.7, 0.0, 2.0], "bonds_at_the_saddle": "C–C 1.96 Å", "log10_prefactor": 12.8}, {"step": "C2H2* → C2H2(g)", "times": "6", "rev-vdW-DF2": [2.72, 2.72, -10.9, -6.0, -2.6], "r²SCAN+rVV10": [2.94, 2.94, -13.3, -8.0, -4.2], "optB88-vdW": [2.65, 2.65, -10.1, -5.4, -2.0], "RPBE": [2.07, 2.07, -3.9, -0.2, 2.3], "log10_prefactor": 17.9}, {"step": "I* → I(g)", "times": "4", "rev-vdW-DF2": [3.1, 3.1, -18.4, -12.8, -8.8], "r²SCAN+rVV10": [3.14, 3.14, -18.9, -13.1, -9.1], "optB88-vdW": [3.08, 3.08, -18.2, -12.6, -8.6], "RPBE": [2.47, 2.47, -11.7, -7.2, -4.1], "log10_prefactor": 14.5}]}]}, "competing_reactions": {"fastest_steps_of_each_reactant_and_ligand": {"Mo(C6H6)2*": [{"step": "Mo(C6H6)2* → Mo(C6H6)2(g)", "rev-vdW-DF2": [1.07, 1.07, 5.8, 7.6, 8.8], "r²SCAN+rVV10": [1.21, 1.21, 4.3, 6.3, 7.7], "optB88-vdW": [1.2, 1.2, 4.4, 6.4, 7.8], "RPBE": [0.16, 0.16, 13.0, 13.1, 13.1], "log10_prefactor": 17.0}, {"step": "Mo(C6H6)2* → Mo(cyclo[CCHCHCHCHCH])(C6H6)* + H*", "values": "as above"}, {"step": "Mo(C6H6)2* → Mo(C6H6)* + C6H6*", "note": "Its top isn't a converged saddle, but is held where a learned potential's was.", "rev-vdW-DF2": [-2.3, -9.4, -5.4, -2.6], "r²SCAN+rVV10": [-2.44, 2.39, -10.9, -6.6, -3.6], "optB88-vdW": [-2.07, 2.28, -9.7, -5.6, -2.8], "RPBE": [-1.19, 2.82, -15.5, -10.4, -6.9], "log10_prefactor": 14.4}], "SiH2I2*": [{"step": "SiH2I2* → SiHI2* + H*, with no saddle by assumption", "values": "as above"}, {"step": "SiH2I2* → SiH2I* + I*", "rev-vdW-DF2": [-0.87, 0.44, 8.2, 9.1, 9.6], "r²SCAN+rVV10": [-0.95, 0.45, 8.2, 9.0, 9.6], "optB88-vdW": [-0.92, 0.46, 8.0, 8.9, 9.5], "RPBE": [-1.18, 0.43, 8.4, 9.2, 9.7], "bonds_at_the_saddle": "Si–I 3.46 Å", "log10_prefactor": 13.0}, {"step": "SiH2I2* → SiHI2* + H*", "note": "In DFT further bonds parted beyond its top.", "rev-vdW-DF2": [-0.4, 0.85, 5.2, 6.6, 7.6], "r²SCAN+rVV10": [-0.47, 0.97, 3.9, 5.6, 6.7], "optB88-vdW": [-0.44, 0.89, 4.7, 6.2, 7.3], "RPBE": [-0.8, 0.88, 4.9, 6.3, 7.4], "bonds_at_the_saddle": "Si–H 1.99 Å", "log10_prefactor": 14.1}, {"step": "SiH2I2* → SiH2I2(g)", "rev-vdW-DF2": [2.07, 2.07, -3.8, -0.1, 2.4], "r²SCAN+rVV10": [2.1, 2.1, -4.2, -0.4, 2.2], "optB88-vdW": [1.99, 1.99, -2.9, 0.6, 3.0], "RPBE": [0.53, 0.53, 12.6, 13.1, 13.1], "log10_prefactor": 18.1}], "C6H6*": [{"step": "C6H6* → C6H6(g)", "rev-vdW-DF2": [0.53, 0.53, 11.9, 12.8, 13.1], "r²SCAN+rVV10": [0.62, 0.62, 10.9, 12.0, 12.8], "optB88-vdW": [0.42, 0.42, 13.0, 13.1, 13.1], "RPBE": [-0.87, 0.0, 13.0, 13.1, 13.1], "log10_prefactor": 17.5}, {"step": "C6H6* → cyclo[CCHCHCHCHCH]* + H*", "rev-vdW-DF2": [-0.29, 0.69, 7.8, 9.0, 9.8], "r²SCAN+rVV10": [-0.28, 0.77, 6.9, 8.2, 9.2], "optB88-vdW": [-0.43, 0.61, 8.6, 9.6, 10.4], "RPBE": [-0.61, 0.48, 10.0, 10.8, 11.4], "bonds_at_the_saddle": "C–H 1.64 Å", "log10_prefactor": 15.0}]}, "the_precursor_alone": {"about": "One dose and purge of the precursor on the clean face at 400 °C, in rev-vdW-DF2's simulation.", "gases_given_off_less_taken_up_per_nm2": {"H2(g)": 2.1, "Mo(C6H6)2(g)": -1.7}, "left_on_each_nm2": {"cyclo[CCCHCHCHCH]*": 1.7, "Mo(C6H6)*": 0.89, "Mo(cyclo[CCHCHCHCHCH])*": 0.82}, "one_of_its_routes": "Mo(C6H6)2(g) → Mo(C6H6)* + cyclo[CCCHCHCHCH]* + H2(g)", "steps": [{"step": "Mo(C6H6)2(g) → Mo(C6H6)2*", "values": "as above"}, {"step": "Mo(C6H6)2* → Mo(cyclo[CCHCHCHCHCH])(C6H6)* + H*", "values": "as above"}, {"step": "Mo(cyclo[CCHCHCHCHCH])(C6H6)* → Mo(C6H6)* + cyclo[CCHCHCHCHCH]*", "values": "as above"}, {"step": "cyclo[CCHCHCHCHCH]* → cyclo[CCCHCHCHCH]* + H*", "values": "as above"}, {"step": "2 H* → H2*", "values": "as above"}, {"step": "H2* → H2(g)", "values": "as above"}]}, "by_thermodynamics": {"about": "Each reactant's most favourable overall reaction by itself or with the film, whatever its rate, among the calculated solids and this network's gases, by rev-vdW-DF2's free energy at 300 °C.", "Mo(C6H6)2": {"reaction": "22/7 Mo5Si3(s) + Mo(C6H6)2(g) → 33/7 MoSi2(s) + 12 MoC(s) + 6 H2(g)", "electronic energy, and free energy at 200, 300 and 400 °C with each gas at 1 bar, in eV": {"rev-vdW-DF2": [-4.18, -7.85, -8.28, -8.75], "r²SCAN+rVV10": [-3.21, -6.88, -7.31, -7.78], "optB88-vdW": [-3.65, -7.32, -7.76, -8.23], "RPBE": [0.17, -3.5, -3.94, -4.4]}, "agreement": "The functionals agree on the sign at 300 °C, where they differ by up to 4.34 eV, or 64% of its mean size."}, "SiH2I2": {"reaction": "1/14 Mo5Si3(s) + SiH2I2(g) → 5/14 MoSi2(s) + 1/2 SiI4(g) + H2(g)", "electronic energy, and free energy at 200, 300 and 400 °C with each gas at 1 bar, in eV": {"rev-vdW-DF2": [-0.38, -0.55, -0.57, -0.6], "r²SCAN+rVV10": [-0.36, -0.52, -0.55, -0.58], "optB88-vdW": [-0.28, -0.44, -0.47, -0.5], "RPBE": [-0.21, -0.38, -0.4, -0.43]}, "agreement": "The functionals agree on the sign at 300 °C, where they differ by up to 0.17 eV, or 34% of its mean size."}}, "decomposition_in_the_gas": {"method": "Single points in Gaussian bases in our DFT code, on PBE0-D3(BJ) structures, for the single steps that a search with the learned potential OrbMol-v2 found likeliest. Saddles have transition-state theory's rates, and bonds that break without one a ceiling, from rejoining at every collision. The rates are for 10 Pa of the vapour in 100 Pa of N2, and are forward ones alone, so less is lost where the products rejoin. Surfaces, chains and routes of several steps aren't counted, and can be far faster. Against 5 measured rates of silanes' and aluminium alkyls' eliminations at high pressure, the rates were off by a mean factor of 18.1 in ωB97M-V, 19.8 in PBE0-D3(BJ) and 86.0 in r²SCAN-D4. As free-energy barriers, in ωB97M-V, 8 differences between them of over 0.2 eV (0.68 on average) were 29% off, and 100% had the right sign. So ωB97M-V missed our pass mark (tenfold, with differences under 50% off and 85% right in sign). No transition metal's rate was checked, nor the slowing at low pressure. These rates aren't in the simulation.", "Mo(C6H6)2": {"fastest_at_400_°C": "Mo(C6H6)2 → Mo(C6H6) + C6H6", "doubts": ["Some of these results are doubtful; see the notes after them."], "log10 of a ceiling on the calculated channels' forward rate per second at 200, 300 and 400 °C": {"ωB97M-V": [-17.1, -10.8, -6.5], "PBE0-D3(BJ)": [-18.5, -12.0, -7.5], "r²SCAN-D4": [-19.0, -12.4, -7.8], "ωB97M(2)": [-22.4, -15.2, -10.2], "CCSD(T)": [-21.3, -14.3, -9.4]}, "notes_on_the_results": {"doubts": ["ωB97M-V's energy of Mo(C6H6)2 → Mo(C6H6) + C6H6 is 38 kJ/mol below CCSD(T)'s 370 (both electronic), so the main value is unsure."]}}, "SiH2I2": {"fastest_at_400_°C": "SiH2I2 → SiHI + HI", "log10 of the calculated channels' forward rate per second at 200, 300 and 400 °C": {"ωB97M-V": [-13.2, -8.7, -5.7], "PBE0-D3(BJ)": [-14.2, -9.5, -6.2], "r²SCAN-D4": [-14.1, -9.3, -6.1], "ωB97M(2)": [-13.8, -9.3, -6.1], "CCSD(T)": [-13.5, -9.0, -5.8]}}}}, "simulated_growth": {"about": "Simulated every 25 °C. Growth is the metal's atoms a nm² in the last cycle, and counts from 0.15. It's unlimited, as in chemical vapour deposition, if it's over 30 or if a dose of the precursor by itself still deposits over a quarter as much after 200 to 1,900 s of it, on the shared steps, which lack any traps or routes that this cycle's add. That deposit may then still be changing, by tenfold or more. What one reactant deposits otherwise is named at about that share, and etching is a net loss of the metal. Such rates assume an endless supply of gas. Self-limited growth needn't be saturated, since the cycle may clear the residues that stop a reactant by itself. A window is where growth is self-limited, the metal's share of the deposit is within 9 at.% of the film's, the precursor doesn't go on depositing with its residues, and no foreign solid is named. One is named only if it's favoured at the end of every dose (in unlimited growth, of the precursor's), among the elements and the incomplete set of compounds, nearly all binary, that were calculated. The face also has to hold over one atom a nm² of each of its foreign elements, even if only in whole ligands, so a solid may be favoured within a window too. Of several, the one that gains most for each of its atoms is named, though another may be more stable. All four functionals put every checked deposition from a halide, a carbonyl or RuO4 too far uphill, by about half of its enthalpy's mean size, so a lack of growth, or etching, may be false even where they agree.", "doubt": "The precursor's carbon has no sink in the model's main runs, so any that stays shuts the face, and limits the growth by assumption. A lack of deposition by the precursor alone, or a window's upper end, is therefore no sign that it's stable. In the other limit, if its carbon can also become graphite with no barrier, which may be too easy, the precursor alone first goes on depositing at 500 °C in rev-vdW-DF2. Only bare C atoms and chains become graphite, so any other fragments can jam the face, and delay that by over 100 K. ", "rev-vdW-DF2": {"outcomes": {"50 to 125 °C": "no growth of Mo5Si3", "150 to 450 °C": "no growth of Mo5Si3, with solid SiC favoured", "475 to 500 °C": "no growth of Mo5Si3, with solid C favoured", "525 to 550 °C": "no growth of Mo5Si3, with solid SiC favoured", "575 to 625 °C": "self-limited growth, off the film's composition, with solid SiC favoured", "650 °C": "self-limited growth, off the film's composition"}, "°C": [100, 150, 200, 250, 300, 350, 400], "Mo in a cycle": [0, 0, 0, 0, 0, 0, 0], "Si in a cycle": [0, 0, 0, 0, 0, 0, 0.0098], "Mo from the precursor alone, with no sink for its carbon": [0, 0, 0, 0, 0, 0, 0], "Mo from the precursor alone, if its residues can form solids, and its carbon graphite, with no barrier": [0, 0, 0, 0, 0, 0, 0], "still_changing_in_the_last_cycle": "425 to 450 °C", "C left in broken ligands by its first dose": [10, 10, 10, 10, 11, 12, 15], "at_400_°C_where_the_cycles_give_no_growth": {"left_on_each_nm2": {"Si*": 18, "cyclo[CCCHCHCHCH]*": 2.1, "Mo(cyclo[CCHCHCHCHCH])*": 0.78, "Mo(C6H6)*": 0.7}, "most_limiting_step": "The face is still slowly filling with C, of which the doses remove less than they bring."}}, "r²SCAN+rVV10": {"outcomes": {"50 to 175 °C": "no growth of Mo5Si3", "200 to 575 °C": "no growth of Mo5Si3, with solid SiC favoured", "600 to 650 °C": "self-limited growth, off the film's composition, with solid SiC favoured"}, "°C": [100, 150, 200, 250, 300, 350, 400], "Mo in a cycle": [0, 0, 0, 0, 0, 0, 0], "Si in a cycle": [0, 0, 0, 0, 0, 0, 0], "Mo from the precursor alone, with no sink for its carbon": [0, 0, 0, 0, 0, 0, 0], "Mo from the precursor alone, if its residues can form solids, and its carbon graphite, with no barrier": [0, 0, 0, 0, 0, 0, 0], "still_changing_in_the_last_cycle": "75 and 475 to 500 °C", "C left in broken ligands by its first dose": [10, 10, 10, 10, 10, 11, 13], "at_400_°C_where_the_cycles_give_no_growth": {"left_on_each_nm2": {"Si*": 15, "cyclo[CCCHCHCHCH]*": 1.7, "Mo(C6H6)*": 1.2, "Mo(cyclo[CCHCHCHCHCH])*": 0.51}, "most_limiting_step": "Mo(C6H6)* → Mo* + C6H6*, in the dose and purge of SiH2I2. Its barrier on the bare face is 2.65 eV. Made ten times faster both ways, it raises the growth a few cycles later from 0.00025 to 0.0021, the most of 7 tried that pile up no residue. Over the last 20 of 200 more cycles the mean growth is 0.0019 with that haste, and 0.00025 without. It makes a bare adatom, which real growth may not need."}}, "optB88-vdW": {"outcomes": {"50 to 125 °C": "no growth of Mo5Si3", "150 to 475 °C": "no growth of Mo5Si3, with solid SiC favoured", "500 °C": "no growth of Mo5Si3, with solid C favoured", "525 to 550 °C": "no growth of Mo5Si3, with solid SiC favoured", "575 to 650 °C": "self-limited growth, off the film's composition, with solid SiC favoured"}, "°C": [100, 150, 200, 250, 300, 350, 400], "Mo in a cycle": [0, 0, 0, 0, 0, 0, 0], "Si in a cycle": [0, 0, 0, 0, 0, 0.0075, 0], "Mo from the precursor alone, with no sink for its carbon": [0, 0, 0, 0, 0, 0, 0.027], "Mo from the precursor alone, if its residues can form solids, and its carbon graphite, with no barrier": [0, 0, 0, 0, 0, 0, 0.027], "still_changing_in_the_last_cycle": "375 to 400 °C", "C left in broken ligands by its first dose": [10, 10, 10, 10, 11, 12, 13], "at_400_°C_where_the_cycles_give_no_growth": {"left_on_each_nm2": {"Si*": 14, "cyclo[CCCHCHCHCH]*": 4.2}, "most_limiting_step": "None was found within a few cycles, but making cyclo[CCHCHCHCHCH]* + H* → C6H6* ten times faster both ways helps later. Over the last 20 of 200 more cycles the mean growth is 0.00081 with that haste, and 6.5e-05 without. No other step was followed so long."}}, "RPBE": {"outcomes": {"50 to 650 °C": "no growth of Mo5Si3"}, "°C": [100, 150, 200, 250, 300, 350, 400], "Mo in a cycle": [0, 0, 0, 0, 0, 0, 0], "Si in a cycle": [0.042, 0, 0, 0, 0, 0, 0], "Mo from the precursor alone, with no sink for its carbon": [0, 0, 0, 0, 0, 0, 0], "Mo from the precursor alone, if its residues can form solids, and its carbon graphite, with no barrier": [0, 0, 0, 0, 0, 0, 0], "C left in broken ligands by its first dose": [0, 0, 0, 0, 0, 0, 0], "at_400_°C_where_the_cycles_give_no_growth": {"left_on_each_nm2": {"Si*": 12}, "most_limiting_step": "Mo(C6H6)2* → Mo(cyclo[CCHCHCHCHCH])(C6H6)* + H*, in the dose and purge of Mo(C6H6)2. Its barrier on the bare face is 1.42 eV. Made ten times faster both ways, it raises the growth a few cycles later from 3.9e-08 to 1.8e-07, the most of 27 tried that pile up no residue. Over the last 20 of 200 more cycles the mean growth is 3.9e-07 with that haste, and 3.9e-08 without."}}, "rev-vdW-DF2, if every adsorbate crowds every other": {"50 to 200 °C": "no growth of Mo5Si3", "225 °C": "no growth of Mo5Si3, with solid SiC favoured", "250 to 275 °C": "no growth of Mo5Si3", "300 to 400 °C": "no growth of Mo5Si3, with solid SiC favoured", "425 to 575 °C": "no growth of Mo5Si3", "600 to 650 °C": "no growth of Mo5Si3, with solid C favoured"}, "rev-vdW-DF2, if a metal atom can join or leave the film with one halogen, as at a kink": {"50 to 125 °C": "no growth of Mo5Si3", "150 to 450 °C": "no growth of Mo5Si3, with solid SiC favoured", "475 to 500 °C": "no growth of Mo5Si3, with solid C favoured", "525 to 550 °C": "no growth of Mo5Si3, with solid SiC favoured", "575 to 625 °C": "self-limited growth, off the film's composition, with solid SiC favoured", "650 °C": "self-limited growth, off the film's composition"}}, "one_simulated_cycle": {"about": "Cycle 96 of rev-vdW-DF2's simulation at 575 °C, on each nm². Only the largest amounts are given.", "doses": [{"dose": "Mo(C6H6)2", "gases_given_off_less_taken_up": {"H2(g)": 0.41, "Mo(C6H6)2(g)": -0.38, "C2H2(g)": 0.032, "C6H6(g)": 0.0074}, "left_after_its_purge": {"Si*": 16, "cyclo[CCCHCHCHCH]*": 4.2, "C*": 0.15}, "change_in_solids": {"MoSi2(s)": 0.38}}, {"dose": "SiH2I2", "gases_given_off_less_taken_up": {"SiH2I2(g)": -980, "H2(g)": 980, "SiI2(g)": 980, "C2H2(g)": 2.2, "I(g)": 1.4, "I2(g)": 0.067, "C6H6(g)": 0.03}, "left_after_its_purge": {"Si*": 16, "cyclo[CCCHCHCHCH]*": 3.2, "C*": 0.38, "C2*": 0.38, "CHC*": 0.093}, "change_in_solids": {}}]}, "simulated_window_up_to_400_°C": {"rev-vdW-DF2": "none", "r²SCAN+rVV10": "none", "optB88-vdW": "none", "RPBE": "none", "agreement": "No functional has one.", "rev-vdW-DF2, if every adsorbate crowds every other": "none", "rev-vdW-DF2, if a metal atom can join or leave the film with one halogen, as at a kink": "none"}}